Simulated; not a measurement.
{"formula": "Ba2PrUO6", "space_group": "I4/m", "property": "band gap", "method": {"name": "HSE06, without phonons or spin–orbit coupling", "program": "our DFT code", "known_error": "We have no test on such magnets, and in our tests on four magnetic dioxides of actinides HSE06 missed the measured gap by 0.3 eV on average."}, "notes": ["Whether the gap is direct is judged in the zone of the magnetic cell, which is twice as large as the crystal's primitive cell and folds its bands.", "Real 4f levels can lie within the gap, and absorb light below it.", "Spin–orbit coupling, which is left out, splits a partly filled f shell, and may change this gap markedly.", "The remaining notes are on the crystal's structure and ground state.", "Pr is calculated as trivalent, with its 4f electrons held in the core, so their moment and levels are left out. Its PAW file is pslibrary's, regenerated with an added f projector that was set by agreement with VASP.", "Pr's filled 4f level can really lie above the anions' bands, and narrow the gap greatly. Pr₂O₃'s measured optical gap is 3.9 eV (quoted by Boust et al., arXiv:2110.00400), while in our test HSE06 gave 5.3 with Pr's 4f shell frozen.", "The ground state's moments on uranium are the spins alone, without the orbital moments that spin–orbit coupling brings. The real moments on uranium, and their order, may be quite different, or they may vanish.", "The ground state's band edges weren't searched for again with spin–orbit coupling, so its gap with that may be too wide. VASP's runs for spin–orbit coupling didn't start from the ground state's filling of the orbitals, and with a U they may have ended in others.", "The ground state's values with spin–orbit coupling are our DFT code's without it, plus the changes that VASP finds in r²SCAN+U, since our DFT code can't add it with our PAW files that hold 4f electrons in the core.", "r²SCAN+U can choose the wrong magnetic order, or give one to a crystal that really has none."], "caution": "The crystal's structure or ground state is in some doubt; see the notes after the results.", "structure": {"cell": {"a": 6.223, "c": 9.035}, "sites": [["Ba", "4d", 0, 0.5, 0.25], ["Pr", "2a", 0, 0, 0], ["U", "2b", 0, 0, 0.5], ["O", "4e", 0, 0, 0.2615], ["O", "8h", 0.1979, 0.3288, 0]], "relaxed_in": "r²SCAN+U (U = 1 eV on uranium)", "starting_structure": "a calculated one from the Alexandria database"}, "values": {"band_gap_eV": 3.89, "gap_type": "direct", "least_direct_gap_eV": 3.89, "band_gap_with_spin_orbit_eV": null, "sizes_of_the_largest_moments_within_atomic_spheres_μB": {"U": 0.88}}, "ground_state": {"method": "r²SCAN+U", "program": "our DFT code", "energy_above_hull_meV_per_atom": 0, "band_gap_eV": 2.71, "band_gap_with_spin_orbit_eV": 2.48, "magnetic_order_without_4f_moments": "antiferromagnetic", "kind_of_order_is_decided_in_this_method": false}, "notes_on_the_results": {"notes": ["HSE06 with spin–orbit coupling isn't set up here for magnets. The change that the coupling makes in VASP's r²SCAN+U would leave a gap of 3.67 eV, but what it does to this partly filled shell there needn't hold in HSE06.", "The remaining notes are on the crystal's structure and ground state.", "Learned potentials relaxed some other structures of this formula and put them higher, and DFT didn't calculate them, so one may still be lower.", "The magnetic order is undecided, since the lowest states are too close to rank with confidence.", "The gap depends on the order: in r²SCAN+U and on the same k-points, another state, with a net moment of 1.0 μB per formula unit, has a gap that is 0.08 eV narrower."]}, "run_times": {"this_property": ["Our DFT code, HSE06 single point with band energies, 2 runs (20 atoms, 24 k-points, bands at 5 k-points, spin-polarised): 9.2 to 14 min each on 16 vCPUs (Intel Xeon).", "Our DFT code, PBEsol+U single point, 2 runs (20 atoms, 12 k-points, spin-polarised): 24 to 27 s each on 4 vCPUs (Intel Xeon).", "Our DFT code, PBEsol+U search for the lowest filling of the orbitals (20 atoms, 12 k-points, spin-polarised, light settings): 87 s on 4 vCPUs (Intel Xeon).", "Together these used 6.2 vCPU-hours."]}}